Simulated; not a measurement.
{"formula": "SrCa3S4", "space_group": "Cmmm", "property": "band gap under pressure", "method": {"name": "r²SCAN, from cells of slightly less and more volume with the shape and atoms relaxed, at 0 K", "program": "dft", "known_error": "In our tests of r²SCAN on nine mostly stiff crystals without moments, the gap's dE/d ln V was on average 1.0 eV from the measured one and its dE/dP 7 meV per GPa, though a soft crystal's error per GPa can be many times that."}, "notes": ["The remaining notes are on the crystal's structure and ground state.", "The gap in r²SCAN is typically 20 to 30% too narrow, by our tests."], "structure": {"cell": {"a": 8.187, "b": 11.575, "c": 4.09}, "sites": [["Sr", "2a", 0, 0, 0], ["Ca", "2b", 0.5, 0, 0], ["Ca", "4f", 0.25, 0.25, 0.5], ["S", "4h", 0.259, 0, 0.5], ["S", "4i", 0, 0.2545, 0]], "relaxed_in": "r²SCAN", "starting_structure": "a calculated one from the Alexandria database"}, "values": {"gap_slope_with_pressure_meV_per_GPa": -37.5, "gap_slope_with_log_volume_eV": 2.21, "least_direct_gap_slope_with_log_volume_eV": 2.21, "hydrostatic_bulk_modulus_GPa": 58.8}, "ground_state": {"method": "r²SCAN", "program": "dft", "energy_above_hull_meV_per_atom": 15, "band_gap_eV": 2.81, "magnetic_order": "none"}, "notes_on_the_results": {"notes": ["With 2% less and more volume (steps of 0.02 in ln V), and the shape and atoms relaxed, the pressure changes by +1.23 and −1.13 GPa, which is a bulk modulus of 58.8 GPa. Each 1% of volume changes a by 0.33%, b by 0.34% and c by 0.33%.", "The r²SCAN gap changes by −46 meV when squeezed and by +43 meV when stretched, so dE/d ln V is 2.21 eV and dE/dP is −37.5 meV per GPa.", "The gap stays direct, so the least direct gap has nearly the same slope."]}, "run_times": {"this_property": ["r²SCAN relaxation in a fixed cell, 6 runs (8 atoms, 224 k-points): from 6 s (1 step) to 10 s (2 steps) on 16 vCPUs (AMD EPYC), summing to 49 s.", "r²SCAN single point with band energies, 3 runs (8 atoms, 54 k-points, bands at 38 k-points): 9 s each on 4 vCPUs (AMD EPYC), summing to 27 s.", "Together these used 15 vCPU-minutes."]}}